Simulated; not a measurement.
{"formula": "Hf2CuAs4", "space_group": "P-4m2", "property": "relaxed structure and formation energy", "method": {"name": "r²SCAN", "program": "dft", "known_error": "On compounds other than oxides and halides in our tests, it missed measured formation enthalpies by 0.06 eV per atom and volumes by 1.6% on average. Its competing phases and elements may have used any of our builds. Put on one zero, their energies agreed within 0.13 meV per atom in nine of ten, but about one magnetic run in fifty ended in another state."}, "notes": ["A learned potential took the relaxation's first steps, and DFT finished it. No distortion of lower symmetry was looked for, except any that an order of spins or orbitals brings, so the crystal may be unstable against one.", "The values with spin–orbit coupling rest on a further run, with no atom moved. All the others leave it out.", "The hull is built from a list of measured and predicted phases of these elements, in the same method. Most of those were relaxed by a learned potential and then loosely by DFT, which in a few left the potential's cell as it was.", "In our tests the cohesive energies of 22 transition metals missed by 0.4 eV per atom on average, and a compound carries its elements' errors in proportion.", "The states at the Fermi level are averaged over about 0.1 eV.", "A label such as As1 counts that element's sites, in the structure's order.", "The formation energy is relative to hcp Hf, fcc Cu and black As (not its usual form).", "Our list of phases has no other structure of this formula, so none was compared."], "values": {"formation_energy_eV_per_atom": -0.677, "energy_above_hull_meV_per_atom": 44, "cohesive_energy_eV_per_atom": 4.69, "band_gap_eV": 0.0, "states_at_fermi_level_per_eV_per_atom": 0.17, "unenhanced_sommerfeld_coefficient_mJ_per_K2_per_mol_of_atoms": 0.39, "density_g_per_cm3": 9.37, "volume_Å3_per_atom": 18.24, "magnetic_order": "none", "formation_energy_with_spin_orbit_eV_per_atom": -0.674, "band_gap_with_spin_orbit_eV": 0.0, "states_at_fermi_level_with_spin_orbit_per_eV_per_atom": 0.17, "dimensions_of_bonding": 3, "is_polar": false, "nearest_neighbours_Å": {"Cu–As": 2.4, "As–As": 2.64, "Hf–As": 2.81}, "neighbours": {"Hf": "8 As (4 at 2.81 and 4 at 2.82 Å) and 2 Cu at 3.09 Å", "Cu": "4 As at 2.40 Å and 4 Hf at 3.09 Å [CuAs₄ tetrahedron, angles 103 to 113°]", "As1": "4 As at 2.64 Å and 4 Hf at 2.82 Å", "As2": "4 As at 2.64 Å and 4 Hf at 2.82 Å", "As3": "2 Cu at 2.40 Å (103° apart) and 4 Hf at 2.81 Å"}, "shortest_distances_of_other_pairs_Å": {"Hf–Hf": 3.74, "Cu–Cu": 3.74}, "lowest_mixture_of_other_formulas": [{"formula": "HfAs2", "space_group": "Pnma", "share_of_atoms": 0.857, "formation_energy_eV_per_atom": -0.842, "structure_is_from": "the Materials Project"}, {"formula": "Cu", "share_of_atoms": 0.143}], "energy_above_that_mixture_meV_per_atom": 44}, "structure": {"cell": {"a": 3.737, "c": 9.142}, "sites": [["Hf", "2g", 0, 0.5, 0.2695], ["Cu", "1a", 0, 0, 0], ["As", "1c", 0.5, 0.5, 0.5], ["As", "1d", 0, 0, 0.5], ["As", "2g", 0, 0.5, 0.836]], "relaxed_in": "r²SCAN", "before_relaxation": {"source": "a calculated one from the Alexandria database", "space_group": "P-4m2", "cell": {"a": 3.763, "c": 9.179}, "sites": [["Hf", "2g", 0, 0.5, 0.2691], ["Cu", "1a", 0, 0, 0], ["As", "1c", 0.5, 0.5, 0.5], ["As", "1d", 0, 0, 0.5], ["As", "2g", 0, 0.5, 0.834]]}}, "notes_on_the_results": {"notes": ["Through its 8 As, Hf shares faces with 4 Hf, edges with 4 Hf and 2 Cu, and corners with 4 Hf and 4 Cu. Through its 4 As, Cu shares edges with 4 Hf, and corners with 8 Hf and 4 Cu (Cu–As–Cu 103°).", "No lower state came from starting with parallel spins."]}, "run_times": {"relaxation_and_ground_state": ["The learned potential PET-MAD, first guess at the structure, which DFT may not use (7 atoms): 15 s on 4 vCPUs (AMD EPYC).", "r²SCAN single point, 5 runs (7 atoms): from 14 s (72 k-points, spin-polarised) to 32 s (726 k-points) on 4 vCPUs (Intel Xeon), summing to 1.7 min.", "r²SCAN relaxation (7 atoms, 294 k-points, 6 steps): 29 s on 4 vCPUs (Intel Xeon).", "r²SCAN single point with band energies (7 atoms, 384 k-points, bands at 178 k-points): 45 s on 4 vCPUs (Intel Xeon).", "r²SCAN single point with density of states (7 atoms, 144 k-points, 1,152-point k-mesh for the density of states): 30 s on 4 vCPUs (Intel Xeon).", "r²SCAN+SOC single point with density of states (7 atoms, 144 k-points, 1,152-point k-mesh for the density of states): 28 s on 16 vCPUs (Intel Xeon).", "Together these used 22 vCPU-minutes."]}}